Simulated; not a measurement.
{"formula": "La3Sc2S7", "space_group": "C2/m", "property": "electric field gradients and quadrupole couplings", "method": {"name": "r²SCAN", "program": "dft", "known_error": "In our tests on 74 crystals, 83 quadrupole couplings of various elements lay typically 10% from the measured ones, and within 25% four times in five, though small ones can be far off."}, "notes": ["The gradients are for atoms at rest. Vzz is the tensor's principal value of largest size. A coupling is the size of eQVzz/h, for the isotope's tabulated quadrupole moment Q (Stone, IAEA, INDC(NDS)-0833, 2021). A site's number counts its element's sites in the structure's order."], "caution": "Some of these results are doubtful; see the notes after them.", "values": {"sites": {"La1": {"Vzz_1e21_V_per_m2": -2.3, "asymmetry": 0.92, "isotope": "139La", "quadrupole_coupling_size_MHz": 11.5, "highest_NQR_line_MHz": 2.24}, "La2": {"Vzz_1e21_V_per_m2": -9.95, "asymmetry": 0.97, "isotope": "139La", "quadrupole_coupling_size_MHz": 49.6, "highest_NQR_line_MHz": 9.55}, "Sc": {"Vzz_1e21_V_per_m2": -2.55, "asymmetry": 0.06, "Vzz_axis": "towards a neighbouring S", "isotope": "45Sc", "quadrupole_coupling_size_MHz": 13.6, "highest_NQR_line_MHz": 2.9}, "S1": {"Vzz_1e21_V_per_m2": 1.81, "asymmetry": 1.0, "isotope": "33S", "quadrupole_coupling_size_MHz": 3.04, "highest_NQR_line_MHz": 1.75}, "S2": {"Vzz_1e21_V_per_m2": 1.53, "asymmetry": 0.12, "isotope": "33S", "quadrupole_coupling_size_MHz": 2.57, "highest_NQR_line_MHz": 1.29}, "S3": {"Vzz_1e21_V_per_m2": -2.9, "asymmetry": 0.25, "isotope": "33S", "quadrupole_coupling_size_MHz": 4.86, "highest_NQR_line_MHz": 2.46}, "S4": {"Vzz_1e21_V_per_m2": 1.83, "asymmetry": 0.5, "isotope": "33S", "quadrupole_coupling_size_MHz": 3.07, "highest_NQR_line_MHz": 1.6}}}, "structure": {"cell": {"a": 12.68, "b": 3.917, "c": 11.83, "beta": 106.41}, "sites": [["La", "2a", 0, 0, 0], ["La", "4i", 0.3088, 0, 0.2177], ["Sc", "4i", 0.112, 0, 0.4338], ["S", "2d", 0, 0.5, 0.5], ["S", "4i", 0.0231, 0, 0.768], ["S", "4i", 0.2686, 0, 0.6283], ["S", "4i", 0.332, 0, 0.9389]], "relaxed_in": "r²SCAN", "starting_structure": "a guess, made by putting other elements into another crystal's structure, and relaxing or resizing it with learned potentials"}, "ground_state": {"method": "r²SCAN", "program": "dft", "energy_above_hull_meV_per_atom": 39, "magnetic_order": "none"}, "notes_on_the_results": {"notes": ["At La1, La2, S1, S2, S3 and S4, a coarser mesh of k-points may change the gradient by up to a quarter, or by 0.04 × 10²¹ V/m² where it is small.", "Where the asymmetry is near 1, Vzz's sign and axis say little.", "The remaining notes are on the crystal's structure and ground state.", "Another structure of this formula, one built by analogy with a form of Ho₃Sc₂S₇, in space group Cm, lies 22 meV per atom below the crystal."]}, "run_times": {"this_property": ["r²SCAN single point with electric field gradients, 2 runs (12 atoms): 9 s (400 k-points) and 23 s (750 k-points) on 16 vCPUs."]}}